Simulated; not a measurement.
{"formula": "Ni5Cu4", "space_group": "I4/mmm", "property": "orbital make-up of the electronic states", "method": {"name": "r²SCAN, with Löwdin's projections of the states", "program": "our DFT code", "known_error": "In our tests on 61 crystals, our DFT code and VASP agreed within 0.05 eV on a centre and 1 point on a share nine times in ten, but another choice of orbitals often changes a share by 10 to 60% of itself, and typically moves a centre by 0.1 eV, or by 0.3 for an early metal's d and 0.7 for a metal's p."}, "notes": ["Our DFT code projects the states on free atoms' orbitals, made orthogonal by Löwdin's method, and our own script averages over energy, so counts and shares are approximate.", "A shell's centre is the mean energy of the middle 80% of its filled states, over all its element's atoms, and its marks are the means around their 10% and 90% points. Its count includes its share of the bonds, so a formally empty shell has one too.", "Energies are from the Fermi level, and states are counted down to −12 eV. A shell may have gaps between its marks, so its centre is a mean and needn't be a level. Weight in a distant band can pull a mark far out, and the centre too.", "Densities of states are of both spins, and are converged to about 5%, except beside narrow peaks and in dips. Those at the Fermi level are averaged over about 0.1 eV, so beside a steep edge they take in its tail.", "The rest of the states lies in shells that aren't named, such as most elements' outer s, or in no orbital, as between the atoms. Most metals' empty p shells aren't projected on, so their neighbours' counts and shares take in part of that weight.", "The remaining notes are on the crystal's structure and ground state.", "r²SCAN can give a metal moments that are too large, or that the real one lacks, and can choose the wrong order."], "caution": "The crystal's structure or ground state is in some doubt; see the notes after the results.", "structure": {"cell": {"a": 7.454, "c": 3.518}, "sites": [["Ni", "2a", 0, 0, 0], ["Ni", "8h", 0.3355, 0.3355, 0], ["Cu", "8i", 0.331, 0, 0]], "relaxed_in": "r²SCAN", "starting_structure": "a calculated one from the Alexandria database"}, "values": {"filled_shells": {"Ni 3d": {"electrons_per_atom": 8.9, "centre_eV": -1.86, "lower_mark_eV": -4.0, "upper_mark_eV": -0.5}, "Cu 3d": {"electrons_per_atom": 9.8, "centre_eV": -3.04, "lower_mark_eV": -4.5, "upper_mark_eV": -1.4}}, "states_at_the_fermi_level_per_eV_per_atom": 0.95, "mean_states_per_eV_per_atom_in_ranges_from_the_fermi_level": {"−1.5 to 0 eV": 1.85, "−0.3 to 0 eV": 1.07, "0 to 0.3 eV": 0.78, "0 to 1.5 eV": 0.44}, "shares_at_the_fermi_level_percent": {"Ni 3d": 78, "Cu 3d": 9, "the rest": 12}, "states_at_the_fermi_level_per_eV_per_atom_of_its_element": {"Ni 3d": 1.35, "Cu 3d": 0.2}}, "ground_state": {"method": "r²SCAN", "program": "our DFT code", "energy_above_hull_meV_per_atom": 58, "magnetic_order": "ferromagnetic", "kind_of_order_is_decided_in_this_method": false}, "notes_on_the_results": {"notes": ["Within 1.5 eV of the Fermi level the density of states, per eV and atom and averaged over about 0.1 eV, is highest (2.98) at −0.90 eV. Within 1.5 eV of the Fermi level it is lowest (0.27) at +1.20 eV.", "The remaining notes are on the crystal's structure and ground state.", "The magnetic order is undecided, since the lowest states are too close to rank with confidence."]}, "run_times": {"this_property": ["Our DFT code, r²SCAN single point with density of states (9 atoms, 11×11×11 k-mesh, 21×21×21 k-mesh for the density of states, spin-polarised): 85 s on 16 vCPUs (AMD EPYC)."]}}